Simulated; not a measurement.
{"formula": "RhSiTe3", "space_group": "R-3", "property": "Bader charges", "method": {"name": "r²SCAN+rVV10, with Bader's analysis of the density", "program": "our DFT code", "known_error": "In our tests on over 100 crystals, our DFT code's and VASP's mean charges of an element differed by 0.01 e in the median, and by about 0.3 e at most, in perchlorates, where our DFT code's match a calculation with all the electrons."}, "notes": ["A Bader charge is not an oxidation state: in a salt it's usually smaller, and in an alloy it also counts how the atoms share the space.", "Our own script averages the atoms' charges, and gives any maximum of the density on a bond between two like atoms of a non-metal or metalloid to those atoms.", "The values leave out spin–orbit coupling.", "The remaining notes are on the crystal's structure and ground state.", "Without spin–orbit coupling, a narrow gap in r²SCAN+rVV10 of a compound of Sb, Te, Hg or Tl can be too wide as well as too narrow.", "With spin–orbit coupling a gap in r²SCAN+rVV10 is usually too narrow, so it needn't be nearer the real one than the gap without."], "values": {"mean_charges_e": {"Rh": -0.11, "Si": 0.51, "Te": -0.13}, "mean_basin_volumes_Å3": {"Rh": 17.7, "Si": 17.3, "Te": 32.4}}, "structure": {"cell": {"a": 6.754, "c": 20.093}, "sites": [["Rh", "6c", 0, 0, 0.1654], ["Si", "6c", 0, 0, 0.4435], ["Te", "18f", 0.0039, 0.3718, 0.4196]], "relaxed_in": "r²SCAN+rVV10", "starting_structure": "a calculated one from the Alexandria database"}, "ground_state": {"method": "r²SCAN+rVV10", "program": "our DFT code", "energy_above_hull_meV_per_atom": 31, "magnetic_order": "none"}, "run_times": {"this_property": ["Our DFT code, r²SCAN+rVV10 single point with Bader charges (10 atoms, 196 k-points): 34 s on 4 vCPUs (AMD EPYC)."]}}